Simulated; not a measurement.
{"formula": "CuScHfSe4", "space_group": "Imma", "property": "point defect", "of": {"defect": "Nb on Hf's site"}, "method": {"name": "r²SCAN supercell at one k-point, searched from several starting structures in PBEsol, corrected for its size, and set against HSE06's band edges", "program": "VASP 6.6.1, with our DFT code for the band edges and the permittivity, and pydefect 0.10.1 for the correction", "known_error": "Twenty donors' levels were 0.15 eV from measured ones on average, but the seven deeper than 0.1 eV were 0.4 off and the worst 1.4; formation energies were 0.5 eV off for Schottky and Frenkel pairs, nearly all in halides, and a like calculation of neutral oxygen vacancies was 0.8 eV off; those tests had no host whose gap r²SCAN closes."}, "notes": ["Charges from +1 to −1 were calculated, in a supercell of 56 atoms whose images lie 10.9 Å apart. There, at one mean-value k-point, away from Γ, VASP relaxed 13 defect structures with PBEsol, and then, with r²SCAN, the best at each charge that the defect held. A relaxation stops, often at its first step in the second functional, once it is predicted to gain under 4 meV more in the first or 8 meV in the second, and that gain is counted. One that runs out of steps may have up to 50 meV left. The size correction (after Kumagai and Oba) uses a static permittivity of 19 to 32 by axis, from our DFT code's perturbation theory with r²SCAN. That functional gives this crystal next to no gap, so the permittivity is a rough one, from a coarse k-mesh that avoids the points of high symmetry.", "The values leave out spin–orbit coupling.", "The remaining notes are on the crystal's structure and ground state.", "r²SCAN puts Cu's and Ag's filled d levels too high, so such a compound's gap is typically 0.6 to 1.1 eV too narrow, and can close."], "caution": "Some of these results are doubtful; see the notes after them.", "structure": {"cell": {"a": 7.692, "b": 7.707, "c": 10.906}, "sites": [["Cu", "4e", 0, 0.25, 0.6198], ["Sc", "4a", 0, 0, 0], ["Hf", "4c", 0.25, 0.25, 0.25], ["Se", "8h", 0, 0.0066, 0.2494], ["Se", "8i", 0.2443, 0.25, 0.0062]], "relaxed_in": "r²SCAN", "starting_structure": "a calculated one from the Alexandria database"}, "values": {"host_band_gap_eV": 0.59, "stable_charges": [1, 0], "transition_levels": [{"charges": "+1/0", "above_valence_band_eV": 0.25, "below_conduction_band_eV": 0.33}], "formation_energy_with_fermi_level_at_valence_band_top_eV": {"+1": 0.89, "0": 1.14, "-1": 1.78}, "formation_energy_with_fermi_level_in_mid_gap_eV": 1.14, "growth_for_these_energies": {"favours_the_defect": "most", "chemical_potentials_from_elements_at_0_K_eV": {"Nb": -2.37, "Hf": -3.41}, "in_equilibrium_with": ["elemental Cu", "solid HfSe₂ from the Materials Project", "solid Sc₂Se₃ from the Materials Project", "solid Cu₃NbSe₄ from the Materials Project"]}, "unpaired_electrons": {"+1": 0, "0": 1}, "capture_of_a_carrier": {"charge_before": 1, "captures": "electron", "zero_phonon_line_eV": 0.33, "relaxation_energy_eV": 0.24, "mean_phonon_energy_meV": 18, "huang_rhys_factor": 13.3, "classical_barrier_to_nonradiative_capture_eV": 0.01, "emission_peak_if_radiative_eV": null, "emission_width_at_300_K_eV": null}}, "ground_state": {"method": "r²SCAN", "program": "our DFT code", "energy_above_hull_meV_per_atom": 0, "magnetic_order": "none"}, "notes_on_the_results": {"notes": ["Aligned by the mean electrostatic potential, HSE06's valence-band top lies 0.38 eV below r²SCAN's, and its conduction-band bottom 0.18 eV above r²SCAN's, whose gap is 0.02 eV with the supercell's settings. Since its bands meet or nearly do, r²SCAN's edges needn't be the same states as HSE06's, so whatever rests on them is rough. Unless it is said below, a deep level stays put while those edges move, so its depth changes by that edge's shift.", "No negative state was found to be stable in the gap (though the crossing (0/−1) lies only 0.06 eV inside the conduction band).", "At a charge of +1, it has 6 Se at 2.53 to 2.80 Å, where Hf had 6 Se at 2.66 to 2.69 Å. At a charge of 0, with one unpaired electron and 76% of the atoms' spin on one Nb, it has 6 Se at 2.62 to 2.69 Å, where Hf had 6 Se at 2.66 to 2.69 Å.", "At a charge of +1 the defect can capture an electron from the conduction-band bottom, which frees 0.33 eV. The atoms then move, by 2.8 amu^½ Å in mass-weighted distance, and give 0.24 eV to phonons, so the emission peaks at 0.09 eV. Of that relaxation, 0.08 eV is the correction for the cell's size, mostly for the ions' polarisation beyond it. The motion and its forces are only those within the cell. By the forces that set off that motion, the phonons' mean energy is 18 meV, and so the Huang–Rhys factor is 13. That makes the band 0.16 eV wide at half its height in the cold, and 0.27 eV at 300 K. The two states' parabolas cross 0.01 eV up, which is the classical barrier to capture without light. Any error in HSE06's gap passes into these energies. Stiff modes rule the phonons' mean energy, so the Huang–Rhys factor is a lower bound. This isn't the light of a transition within Nb's own d or f shells, which wasn't calculated. By these energies so much of what the capture frees goes to phonons that it would hardly give light, so its peak and width are only for information. In our tests in GaN, this method's emission peaks were 0.15 to 0.9 eV too low.", "Where Nb has a partly filled d or f shell, its levels are less sure, since r²SCAN misplaces such a shell. Not every starting structure settled in the search for a distortion that traps an electron at a charge of +1, so a lower state at a charge of 0 may have been missed.", "The level (+1/0) lies inside r²SCAN's own valence band, and would leave the gap if it moved with that edge to HSE06's. Only the nearest neighbours are listed, so longer bonds may be left out."]}, "run_times": {"this_property": ["Our DFT code, r²SCAN single point (14 atoms, 3×3×3 k-mesh): 18 s on 4 vCPUs (Intel Xeon).", "Our DFT code, HSE06 single point, 2 runs (14 atoms, 48 k-points): 1.9 to 3.6 min each on 16 vCPUs (Intel Xeon).", "Our DFT code, HSE06 single point with band energies (14 atoms, 48 k-points, bands at 4 k-points): 4.6 min on 16 vCPUs (Intel Xeon).", "Our DFT code, r²SCAN single point with band energies (14 atoms, 4×4×4 k-mesh, bands at 4 k-points): 27 s on 4 vCPUs (Intel Xeon).", "Our DFT code, r²SCAN DFPT permittivity and Born charges with their ground state (14 atoms, 3×3×3 k-mesh): 7.3 min on 16 vCPUs (Intel Xeon).", "Our DFT code, r²SCAN DFPT Γ-point phonons with their ground state (14 atoms, 3×3×3 k-mesh): 34 min on 16 vCPUs (Intel Xeon).", "pydefect, finite-size charge corrections, 12 runs: 1 to 3 s each on 4 vCPUs (AMD EPYC), summing to 28 s.", "Its runs, timed or not, include those on the perfect crystal, and any on an element, but not those behind its hull of competing phases."]}}